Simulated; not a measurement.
{"formula": "C12H23NO4", "space_group": "Cc", "property": "band gap", "method": {"name": "HSE06, without phonons or spin–orbit coupling, but for the values that name the coupling", "program": "dft", "known_error": "In our tests on crystals of molecules or rare-gas atoms, HSE06's gap was 2 to 4.6 eV narrower than our G₀W₀'s and 3.8 narrower than one measured band gap, though 0.3 above one edge of absorption."}, "notes": ["Coordinates of k are in the reciprocal axes of the conventional cell."], "structure": {"cell": {"a": 13.281, "b": 10.957, "c": 9.526, "beta": 113.91}, "sites": [["C", "4a", 0, 0.0067, 0], ["C", "4a", 0.0448, 0.4128, 0.3291], ["C", "4a", 0.0596, 0.2124, 0.9276], ["C", "4a", 0.0875, 0.106, 0.0394], ["C", "4a", 0.1219, 0.4085, 0.4977], ["C", "4a", 0.1557, 0.281, 0.5609], ["C", "4a", 0.2398, 0.2809, 0.7266], ["C", "4a", 0.2691, 0.1519, 0.7872], ["C", "4a", 0.3306, 0.3716, 0.3303], ["C", "4a", 0.3463, 0.1439, 0.9538], ["C", "4a", 0.3555, 0.2362, 0.3527], ["C", "4a", 0.3851, 0.4494, 0.475], ["H", "4a", 0.0311, 0.1842, 0.8077], ["H", "4a", 0.0264, 0.0608, 0.5923], ["H", "4a", 0.0826, 0.4562, 0.5633], ["H", "4a", 0.0818, 0.2321, 0.5523], ["H", "4a", 0.1053, 0.1426, 0.1541], ["H", "4a", 0.1326, 0.2694, 0.9537], ["H", "4a", 0.1643, 0.0655, 0.0442], ["H", "4a", 0.1939, 0.4638, 0.5106], ["H", "4a", 0.1876, 0.2312, 0.4881], ["H", "4a", 0.1953, 0.0993, 0.7727], ["H", "4a", 0.207, 0.3317, 0.7978], ["H", "4a", 0.2408, 0.3791, 0.286], ["H", "4a", 0.307, 0.1017, 0.7215], ["H", "4a", 0.3151, 0.3286, 0.7374], ["H", "4a", 0.3132, 0.1942, 0.4173], ["H", "4a", 0.3287, 0.1908, 0.2417], ["H", "4a", 0.3353, 0.4693, 0.9662], ["H", "4a", 0.3534, 0.4066, 0.2394], ["H", "4a", 0.3884, 0.3982, 0.5759], ["H", "4a", 0.4227, 0.0264, 0.1161], ["H", "4a", 0.486, 0.1207, 0.3943], ["H", "4a", 0.4948, 0.4574, 0.897], ["H", "4a", 0.4908, 0.191, 0.5558], ["O", "4a", 0.0032, 0.4825, 0.7783], ["O", "4a", 0.0271, 0.3191, 0.2484], ["O", "4a", 0.3665, 0.0295, 1.0025], ["O", "4a", 0.3854, 0.2324, 0.0357], ["N", "4a", 0.4746, 0.2042, 0.4397]], "relaxed_in": "r²SCAN+rVV10", "starting_structure": "a measured one from the Crystallography Open Database"}, "values": {"band_gap_eV": 6.72, "gap_type": "indirect, but nearly direct", "valence_top_at": "zone-boundary point k = (0.5, 0.5, 0)", "conduction_bottom_at": "Γ", "least_direct_gap_eV": 6.73, "least_direct_gap_at": "zone-boundary point k = (0.5, 0.5, 0)", "band_gap_with_spin_orbit_eV": 6.72}, "ground_state": {"method": "r²SCAN+rVV10", "program": "dft", "energy_above_hull_meV_per_atom": 84, "band_gap_eV": 5.39, "magnetic_order": "none"}, "notes_on_the_results": {"notes": ["Spin–orbit coupling doesn't change the gap in r²SCAN on this structure, and so is taken not to change HSE06's.", "The remaining notes are on the crystal's structure and ground state.", "Its volume ends 5% smaller than in the measured structure from which it began. The calculation leaves out thermal and zero-point expansion."]}, "run_times": {"this_property": ["HSE06 single point with band energies (80 atoms, 9 k-points, bands at 6 k-points): 1.9 min on 16 vCPUs (AMD EPYC).", "r²SCAN single point, 2 runs (80 atoms): 5 s (18 k-points) and 12 s (60 k-points) on 16 vCPUs (AMD EPYC).", "r²SCAN single point with band energies, 3 runs (80 atoms, 18 k-points): from 30 s (bands at 15 k-points) to 82 s (bands at 51 k-points) on 16 vCPUs (Intel Xeon), summing to 3.1 min.", "r²SCAN+SOC single point with band energies (80 atoms, 18 k-points, with a search for the band edges over many further k-points): 3.8 min on 16 vCPUs (Intel Xeon).", "Together these used 2.4 vCPU-hours.", "Of these, the runs added for a study of the band edges with spin–orbit coupling (methods run: r²SCAN, r²SCAN+SOC) used 1.9 vCPU-hours.", "A calculation may also rest on runs that weren't added for it."]}}